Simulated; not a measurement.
{"formula": "Fe7PtN2", "space_group": "Fm-3m", "property": "relaxed structure and formation energy", "method": {"name": "r²SCAN", "program": "dft", "known_error": "On magnetic metals in our tests, it missed measured formation enthalpies by 0.08 eV per atom and volumes by 2% on average. Its competing phases and elements may have used any of our builds. Put on one zero, their energies agreed within 0.13 meV per atom in nine of ten, but about one magnetic run in fifty ended in another state."}, "notes": ["A learned potential took the relaxation's first steps, and DFT finished it. No distortion of lower symmetry was looked for, except any that an order of spins or orbitals brings, so the crystal may be unstable against one.", "The values with spin–orbit coupling rest on a further run, with no atom moved and the spins started along c. All the others leave it out.", "The hull is built from a list of measured and predicted phases of these elements, in the same method. Most of those were relaxed by a learned potential and then loosely by DFT, which in a few left the potential's cell as it was.", "In our tests the cohesive energies of 22 transition metals missed by 0.4 eV per atom on average, and a compound carries its elements' errors in proportion.", "The states at the Fermi level are averaged over about 0.1 eV.", "A label such as Fe1 counts that element's sites, in the structure's order.", "The formation energy is relative to ferromagnetic bcc Fe, fcc Pt and N₂ molecules.", "Our list of phases has no other structure of this formula, so none was compared.", "r²SCAN can give a metal moments that are too large, or that the real one lacks, and can choose the wrong order."], "structure": {"cell": {"a": 7.642}, "sites": [["Fe", "4a", 0, 0, 0], ["Fe", "24d", 0, 0.25, 0.25], ["Pt", "4b", 0.5, 0.5, 0.5], ["N", "8c", 0.25, 0.25, 0.25]], "relaxed_in": "r²SCAN", "before_relaxation": {"source": "a calculated one, made by putting other elements into a structure from the Materials Project or the Crystallography Open Database and relaxing it with the learned potential PET-OMat", "space_group": "Fm-3m", "cell": {"a": 7.666}, "sites": [["Fe", "4a", 0, 0, 0], ["Fe", "24d", 0, 0.25, 0.25], ["Pt", "4b", 0.5, 0.5, 0.5], ["N", "8c", 0.25, 0.25, 0.25]]}}, "values": {"formation_energy_eV_per_atom": -0.144, "energy_above_hull_meV_per_atom": 11, "cohesive_energy_eV_per_atom": 4.94, "band_gap_eV": 0.0, "states_at_fermi_level_per_eV_per_atom": 0.38, "unenhanced_sommerfeld_coefficient_mJ_per_K2_per_mol_of_atoms": 0.89, "density_g_per_cm3": 9.14, "volume_Å3_per_atom": 11.16, "magnetic_order": "ferromagnetic", "kind_of_order_is_decided_in_this_method": true, "net_moment_μB_per_formula_unit": 19.49, "formation_energy_with_spin_orbit_eV_per_atom": -0.139, "band_gap_with_spin_orbit_eV": 0.0, "states_at_fermi_level_with_spin_orbit_per_eV_per_atom": 0.4, "dimensions_of_bonding": 3, "is_polar": false, "nearest_neighbours_Å": {"Fe–N": 1.91, "Fe–Fe": 2.7, "Fe–Pt": 2.7}, "neighbours": {"Fe1": "12 Fe at 2.70 Å [cuboctahedron]", "Fe2": "2 N at 1.91 Å (180° apart), 10 Fe at 2.70 Å and 2 Pt at 2.70 Å", "Pt": "12 Fe at 2.70 Å [cuboctahedron]", "N": "6 Fe at 1.91 Å [NFe₆ octahedron]"}, "lowest_mixture_of_other_formulas": [{"formula": "Fe5Pt", "space_group": "Cmmm", "share_of_atoms": 0.6, "formation_energy_eV_per_atom": -0.16, "structure_is_from": "Alexandria"}, {"formula": "FeN", "space_group": "F-43m", "share_of_atoms": 0.4, "formation_energy_eV_per_atom": -0.15, "structure_is_from": "the Materials Project"}], "energy_above_that_mixture_meV_per_atom": 11}, "run_times": {"relaxation_and_ground_state": ["r²SCAN single point, 10 runs (10 atoms): from 6 s (432 k-points, light settings) to 20 s (432 k-points, spin-polarised, light settings) on 4 vCPUs (AMD EPYC), summing to 2.0 min.", "r²SCAN single point, 6 runs (20 atoms, spin-polarised): from 10 s to 30 s (both of those: 216 k-points, light settings) on 16 vCPUs (AMD EPYC), summing to 1.7 min.", "r²SCAN relaxation, 3 runs (spin-polarised): from 7 s (10 atoms, 7×7×7 k-mesh, 5 steps) to 33 s (20 atoms, 245 k-points, 9 steps) on 16 vCPUs (AMD EPYC), summing to 70 s.", "r²SCAN single point with band energies (10 atoms, 9×9×9 k-mesh, bands at 72 k-points, spin-polarised): 10 s on 16 vCPUs (AMD EPYC).", "r²SCAN single point with density of states (10 atoms, 6×6×6 k-mesh, 12×12×12 k-mesh for the density of states, spin-polarised): 20 s on 4 vCPUs (AMD EPYC).", "r²SCAN+SOC single point with density of states (10 atoms, 6×6×6 k-mesh, 12×12×12 k-mesh for the density of states): 28 s on 16 vCPUs (AMD EPYC).", "Together these used 65 vCPU-minutes."]}}